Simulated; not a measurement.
{"formula": "Ge4SeS3", "space_group": "P-1", "property": "a dopant's or impurity's charge states, levels and formation energy", "of": {"defect": "Sn on Se's site"}, "series": ["Guests on Se's site in Ge4SeS3 (P-1)", "Sn on Se's site in different crystals"], "results": {"r²SCAN+rVV10": {"method": {"name": "r²SCAN+rVV10 supercell at one k-point, searched from several starting structures in PBEsol, corrected for its size, and set against HSE06's band edges, with the energies of the states that are stable or nearly so from a larger supercell of 144 atoms at four k-points", "program": "VASP 6.6.1 for the supercells and the alignment of the band edges, and our DFT code for the host's permittivities, gap in HSE06 and competing phases, with our own scripts for the search, the relaxations and the size correction", "known_error": "As it's run here, against 16 measured levels of s and p elements on a site (12 in Si or Ge), this method was 0.09 eV off on average, or 7% of the gap (34% at worst), where guessing mid-gap is 31% off. That passed our mark. It gave no value for 2 more. The tests of the method as it's run here weren't blind: the calculation, and our rules for which values count, were refined after results on those cases had been seen, though nothing was fitted to them. Formation energies were checked only for 8 interstitial 3d metals in Si, and were 0.43 eV (16%) from measured ones on average, and mostly too low.", "formation_energies": "They are VASP's, all raised by 0.01 eV, which is our DFT code's difference from it on single points at a charge of 0, each with its own elements. That is because VASP's PAW files here are lighter."}, "values": {"host_band_gap_in_HSE06_eV": 1.62, "stable_charges": null, "transition_levels": [{"charges": "-1/-2", "above_valence_band_eV": null, "below_conduction_band_eV": null}], "formation_energy_with_fermi_level_at_valence_band_top_eV": {"-1": null, "-2": 4.06}, "formation_energy_with_fermi_level_in_mid_gap_eV": null, "growth_for_these_energies": {"favours_the_defect": "most", "chemical_potentials_from_elements_at_0_K_eV": {"Sn": -0.47, "Se": -0.48}, "in_equilibrium_with": ["the phases into which the crystal would decompose, in its place", "elemental Ge", "solid GeSe from Alexandria", "solid SnSe from the Materials Project"]}}, "bader_charges": {"method": "Bader's partition of r²SCAN+rVV10's density in our DFT code, on VASP's structures and spins, in units of e. They are usually much smaller than formal charges.", "by_the_cell's_charge": {"+4": {"guest": 0.79, "atom_that_it_replaces": -0.68, "nearest_neighbours": [{"element": "Ge", "count": 3, "mean_charge": 0.78, "in_the_perfect_crystal": 0.8}, {"element": "Se", "count": 1, "in_the_perfect_crystal": -0.68}, {"element": "S", "count": 1, "mean_charge": -0.84, "in_the_perfect_crystal": -0.86}]}, "+1": {"guest": 0.38, "atom_that_it_replaces": -0.68, "nearest_neighbours": [{"element": "Ge", "count": 5, "in_the_perfect_crystal": 0.8}, {"element": "S", "count": 1, "mean_charge": -0.86, "in_the_perfect_crystal": -0.86}]}, "0": {"atom_that_it_replaces": -0.68, "nearest_neighbours": [{"element": "Ge", "count": 5, "mean_charge": 0.6, "in_the_perfect_crystal": 0.8}]}, "−2": {"guest": 0.02, "atom_that_it_replaces": -0.68, "nearest_neighbours": [{"element": "Ge", "count": 6, "mean_charge": 0.54, "in_the_perfect_crystal": 0.8}]}}}, "second_code": {"method": "Our DFT code repeated the stable states in r²SCAN+rVV10 as single points on VASP's structures and spins, with its own PAW files and its own energies of the elements. It then searched each for a lower electronic state, with the spin free and the atoms held. The structures, the band edges, any change in a larger supercell and any hydrogen-like estimate are taken from the first calculation, so those aren't checked.", "search_by_charge": {"+4": "It found no state more than 0.05 eV lower.", "+1": "It found no state more than 0.05 eV lower.", "0": "It found no state more than 0.05 eV lower.", "−2": "It found no state more than 0.05 eV lower."}}}, "HSE06": {"method": {"name": "HSE06 supercell at one k-point, with the atoms relaxed from where r²SCAN+rVV10 left them after a search in PBEsol, and corrected for its size, with r²SCAN+rVV10's changes of energy in a larger supercell of 144 atoms at four k-points", "program": "Our DFT code, after the semilocal runs in VASP 6.6.1, with our own scripts for the search, the relaxations and the size correction", "known_error": "As it's run here, against 18 measured levels of s and p elements on a site (13 in Si or Ge), this method was 0.08 eV off on average, or 9% of the gap (36% at worst), and mostly too high, where guessing mid-gap is 32% off. That passed our mark. The tests of the method as it's run here weren't blind: the calculation, and our rules for which values count, were refined after results on those cases had been seen, though nothing was fitted to them."}, "values": {"host_band_gap_eV": 1.64, "stable_charges": null, "transition_levels": [{"charges": "+4/0", "above_valence_band_eV": null, "below_conduction_band_eV": null}, {"charges": "0/-2", "above_valence_band_eV": null, "below_conduction_band_eV": null}]}}, "DD-RSH-CAM": {"method": {"name": "DD-RSH-CAM supercell at one k-point, with the atoms relaxed from where r²SCAN+rVV10 left them after a search in PBEsol, and corrected for its size, with r²SCAN+rVV10's changes of energy in a larger supercell of 144 atoms at four k-points", "program": "Our DFT code, after the semilocal runs in VASP 6.6.1, with our own scripts for the search, the relaxations and the size correction", "known_error": "As it's run here, against 16 measured levels of s and p elements on a site (13 in Si or Ge), this method was 0.10 eV off on average, or 10% of the gap (42% at worst), and mostly too high, where guessing mid-gap is 31% off. That passed our mark. It gave no value for 2 more. The tests of the method as it's run here weren't blind: the calculation, and our rules for which values count, were refined after results on those cases had been seen, though nothing was fitted to them."}, "values": {"host_band_gap_eV": 1.57, "stable_charges": null, "transition_levels": [{"charges": "+4/0", "above_valence_band_eV": null, "below_conduction_band_eV": null}, {"charges": "0/-2", "above_valence_band_eV": null, "below_conduction_band_eV": null}]}}}, "explaining_quantities": {"about": "These are for the first supercell, and the charges that came out stable, except those whose energy is only an estimate. Each functional relaxes from the last one's structure, and stops once it's predicted to gain under 8 meV more (16 in r²SCAN, after its first step), so distances may be a few hundredths of an Å off its own minimum, or still the last one's. One k-point can split bonds that should be equal, by as much as 6% for a soft centre in a narrow gap, and so a splitting of that size doesn't show a real distortion. A guest's move off its site may be false too. Orbitals are Kohn–Sham ones at the supercell's one k-point, which misses the band edges, and count from that functional's own valence-band top with no correction for the cell's charge, so they aren't transition levels. The nearest atoms needn't all be bonded.", "host_band_edges_on_r²SCAN+rVV10's_structure_with_the_mean_potentials_aligned": {"r²SCAN+rVV10": {"valence_band_top_eV": 0.0, "conduction_band_bottom_eV": 1.24}, "HSE06": {"valence_band_top_eV": -0.19, "conduction_band_bottom_eV": 1.43}}, "host_static_permittivity_in_r²SCAN_principal_values": [16.8, 17.2, 20.9], "r²SCAN+rVV10": {"moments_and_shares": "within VASP's atomic spheres", "nearest_atoms_of_the_replaced_atom_Å": {"Ge": [2.54, 2.55, 2.57]}, "by_charge": {"+4": {"is_settled": false, "nearest_atoms_Å": {"Ge": [2.73, 2.8, 2.82, 3.4], "Se": [2.82], "S": [2.83]}, "guest_off_its_site_Å": 1.74, "largest_move_of_a_host_atom_Å": 0.57, "the_cell's_moment_μB": 0, "highest_filled_orbital": {"eV": -0.26, "percent_on_the_guest": 1}, "lowest_empty_orbital": {"eV": 0.74, "percent_on_the_guest": 11}}, "+1": {"is_settled": false, "nearest_atoms_Å": {"Ge": [2.71, 2.78, 3.07, 3.08, 3.18], "S": [2.87]}, "guest_off_its_site_Å": 0.41, "largest_move_of_a_host_atom_Å": 0.73, "the_cell's_moment_μB": 1, "moment_on_the_guest_μB": 0.16, "highest_filled_orbital": {"eV": 0.26, "percent_on_the_guest": 23}, "lowest_empty_orbital": {"eV": 0.61, "percent_on_the_guest": 24}}, "0": {"is_settled": false, "nearest_atoms_Å": {"Ge": [2.67, 2.68, 2.7, 3.15, 3.15]}, "guest_off_its_site_Å": 0.21, "largest_move_of_a_host_atom_Å": 0.32, "the_cell's_moment_μB": 0, "highest_filled_orbital": {"eV": 0.13, "percent_on_the_guest": 16}, "lowest_empty_orbital": {"eV": 0.9, "percent_on_the_guest": 28}}, "-2": {"is_settled": false, "nearest_atoms_Å": {"Ge": [2.64, 2.65, 2.68, 2.73, 3.17, 3.19]}, "guest_off_its_site_Å": 0.09, "largest_move_of_a_host_atom_Å": 0.64, "the_cell's_moment_μB": 0, "highest_filled_orbital": {"eV": 0.3, "percent_on_the_guest": 20}, "lowest_empty_orbital": {"eV": 1.31, "percent_on_the_guest": 1}}}}, "HSE06": {"moments_and_shares": "Hirshfeld's and Voronoi's, in our DFT code", "nearest_atoms_of_the_replaced_atom_Å": {"Ge": [2.54, 2.55, 2.56]}, "by_charge": {"+4": {"is_settled": false, "nearest_atoms_Å": {"Ge": [2.7, 2.84, 2.86], "S": [2.81], "Se": [2.81]}, "guest_off_its_site_Å": 1.82, "largest_move_of_a_host_atom_Å": 0.59, "the_cell's_moment_μB": 0, "highest_filled_orbital": {"percent_on_the_guest": 2}, "lowest_empty_orbital": {"eV": 1.17, "percent_on_the_guest": 10}}, "0": {"is_settled": false, "nearest_atoms_Å": {"Ge": [2.68, 2.68, 2.71, 3.17, 3.18]}, "guest_off_its_site_Å": 0.2, "largest_move_of_a_host_atom_Å": 0.33, "the_cell's_moment_μB": 0, "highest_filled_orbital": {"eV": 0.17}, "lowest_empty_orbital": {"eV": 1.29, "percent_on_the_guest": 25}}, "-2": {"is_settled": false, "nearest_atoms_Å": {"Ge": [2.65, 2.66, 2.7, 2.73, 3.21, 3.22]}, "guest_off_its_site_Å": 0.11, "largest_move_of_a_host_atom_Å": 0.64, "the_cell's_moment_μB": 0, "highest_filled_orbital": {"eV": 0.34, "percent_on_the_guest": 17}, "lowest_empty_orbital": {"eV": 1.72, "percent_on_the_guest": 1}}}}, "DD-RSH-CAM": {"moments_and_shares": "Hirshfeld's and Voronoi's, in our DFT code", "nearest_atoms_of_the_replaced_atom_Å": {"Ge": [2.54, 2.55, 2.57]}, "by_charge": {"+4": {"is_settled": false, "nearest_atoms_Å": {"Ge": [2.74, 2.83, 2.86, 3.4], "S": [2.82], "Se": [2.82]}, "guest_off_its_site_Å": 1.78, "largest_move_of_a_host_atom_Å": 0.58, "the_cell's_moment_μB": 0, "highest_filled_orbital": {"percent_on_the_guest": 2}, "lowest_empty_orbital": {"eV": 1.18, "percent_on_the_guest": 10}}, "0": {"is_settled": false, "nearest_atoms_Å": {"Ge": [2.69, 2.7, 2.73, 3.15, 3.16]}, "guest_off_its_site_Å": 0.2, "largest_move_of_a_host_atom_Å": 0.34, "the_cell's_moment_μB": 0, "highest_filled_orbital": {"eV": 0.18}, "lowest_empty_orbital": {"eV": 1.31, "percent_on_the_guest": 24}}, "-2": {"is_settled": false, "nearest_atoms_Å": {"Ge": [2.66, 2.67, 2.72, 2.75, 3.2, 3.21]}, "guest_off_its_site_Å": 0.1, "largest_move_of_a_host_atom_Å": 0.62, "the_cell's_moment_μB": 0, "highest_filled_orbital": {"eV": 0.35, "percent_on_the_guest": 17}, "lowest_empty_orbital": {"eV": 1.67, "percent_on_the_guest": 1}}}}}, "structure": {"host": {"relaxed_in": "r²SCAN+rVV10", "relaxed_by": "our DFT code", "cell": {"a": 5.773, "b": 5.773, "c": 11.269, "alpha": 101.96, "beta": 101.63, "gamma": 101.46}, "sites": [["Ge", "2i", 0.1141, 0.2519, 0.1172], ["Ge", "2i", 0.2436, 0.6238, 0.6297], ["Ge", "2i", 0.2426, 0.8629, 0.371], ["Ge", "2i", 0.3783, 0.2491, 0.8775], ["Se", "2i", 0.299, 0.2985, 0.3499], ["S", "2i", 0.1939, 0.2135, 0.657], ["S", "2i", 0.2077, 0.6946, 0.1495], ["S", "2i", 0.2966, 0.8087, 0.8512]], "starting_structure": "an ordered model of a disordered alloy, made by putting other elements into a structure from the Materials Project or the Crystallography Open Database and relaxing it with the learned potential PET-OMat"}, "defect_in_r²SCAN+rVV10": {"supercell_vectors_Å": [[2.353, -11.303, 0.0], [-11.546, -0.059, -0.001], [-3.515, 2.827, -10.665]], "the_16_nearest_atoms_from_the_guest_by_charge_Å": {"+4, not settled": [["Ge", 1.59, -1.28, 1.82], ["Ge", 2.21, 1.07, -1.34], ["Ge", -0.56, -2.39, -1.39], ["Se", 0.25, 2.06, 1.92], ["S", -2.0, -0.64, 1.89], ["Ge", -2.32, 1.81, 1.71], ["S", 2.82, -2.29, -1.51], ["S", 1.67, 3.32, -1.46], ["S", -2.88, -2.35, -1.5], ["S", 2.04, 0.52, -3.6], ["S", 0.95, -0.77, 4.05], ["Ge", 3.58, 1.71, 1.61], ["S", 3.8, -0.74, 1.88], ["S", -0.1, -2.3, -3.68], ["Ge", -1.91, 3.73, -1.21], ["Se", 1.58, -3.67, 1.77]], "+1, not settled": [["Ge", 2.67, 0.08, 0.42], ["Ge", 0.07, -2.78, 0.05], ["S", -0.35, 2.15, -1.86], ["Ge", -1.07, 2.83, 0.47], ["Ge", -3.07, -0.04, 0.16], ["Ge", -0.73, -0.06, -3.09], ["Ge", -1.35, 0.69, 3.14], ["S", 2.9, -0.4, -1.98], ["S", 2.57, 2.44, 0.09], ["Se", 1.19, 0.99, 3.3], ["S", -2.94, -0.5, -2.22], ["S", -1.16, -1.72, 3.31], ["S", -2.23, -3.27, -0.07], ["S", 0.65, -3.28, -2.19], ["Ge", 1.99, 2.73, -2.26], ["S", -3.35, 2.36, -0.01]], "0, not settled": [["Ge", -0.03, -2.62, 0.55], ["Ge", 2.54, 0.58, 0.61], ["Ge", -0.65, 0.48, -2.58], ["Ge", -0.99, 2.98, 0.21], ["Ge", -3.13, 0.34, 0.2], ["S", 2.85, -0.01, -1.78], ["S", 0.59, -2.88, -1.82], ["S", -0.62, 2.87, -2.13], ["S", -2.96, -0.04, -2.13], ["Ge", -1.44, 1.12, 3.24], ["S", -2.38, -2.87, 0.1], ["S", 2.31, 2.93, 0.13], ["Se", 1.12, 1.47, 3.38], ["S", -1.28, -1.3, 3.42], ["Ge", 2.15, -1.68, 3.11], ["S", -3.37, 2.72, 0.09]], "-2, not settled": [["Ge", 0.02, -2.64, 0.18], ["Ge", 2.61, 0.46, 0.18], ["Ge", -0.52, 0.38, -2.6], ["Ge", -1.15, 0.88, 2.32], ["Ge", -3.16, 0.32, 0.02], ["Ge", -0.96, 3.04, 0.02], ["Se", 1.22, 1.47, 3.11], ["S", 2.91, -0.01, -2.21], ["S", 0.57, -2.88, -2.2], ["S", -1.19, -1.46, 3.15], ["S", -0.54, 2.82, -2.34], ["S", 2.38, 2.86, -0.18], ["S", -2.36, -2.88, -0.19], ["S", -2.92, -0.05, -2.35], ["Ge", 2.15, -1.66, 2.86], ["S", -3.33, 2.71, -0.2]]}}}, "notes": {"on all the methods": ["Charges from +4 to −2 were calculated, in a supercell of 64 atoms whose images lie 11.5 Å apart. There, at one mean-value k-point, away from Γ, VASP relaxed 140 defect structures with PBEsol, and then, with r²SCAN+rVV10, the best at each charge that the defect held. A relaxation stops, often at its first step in the second functional, once it is predicted to gain under 4 meV more in the first or 8 meV in the second (16 after its first step), and that gain is counted. One that runs out of steps may have up to 50 meV left. The size correction (after Kumagai and Oba) uses a static permittivity of 17 to 21 by axis. Of the structures in PBEsol, 68 began from random distortions, at charges of +4, +3, +2, +1, 0, −1 and −2. Where PBEsol left other forms near the best there, the lowest few were relaxed in r²SCAN+rVV10 too. Last, eleven in PBEsol began from the best structure of a nearby charge. That stage, with its finds carried to nearby charges, lowered the first supercell's own state by 0.12 eV at +2. Since the first supercell's size can decide between close structures, two more of them, at charges of +1 and 0, were relaxed in r²SCAN+rVV10 in a larger one too. No clearly lower state came of that.", "No charge more positive than +4 was calculated, though it may reach one, so a level may be missing, and the formation energy too high.", "Only the nearest neighbours are listed, so longer bonds may be left out.", "Every value leaves out spin–orbit coupling, which in r²SCAN+rVV10 hardly changes the host's gap.", "The host was relaxed with its symmetry kept. On a coarser k-mesh that both codes took, VASP's gap with the supercell's PAW files differs from our DFT code's in HSE06 by +0.005 eV (+0.3%), and in DD-RSH-CAM by +0.045 eV (+2.9%). The conduction-band bottom is set by our DFT code's gap, so depths below it from VASP's cells would change by as much against VASP's own.", "DD-RSH-CAM's share of exact exchange comes from the electronic permittivity in r²SCAN, and wasn't made self-consistent. Fitted to the screening in the random-phase approximation on r²SCAN's bands, its inverse range is 1.26 Å⁻¹.", "The search can still miss a lower structure. In 91 settled defects of a random sample, twelve further random starting structures at each charge that they held lowered the least energy at some Fermi level by over 0.1 eV in 11, in r²SCAN's first supercell. The median of those falls was 0.4 eV (17% of the gap), and the largest 1.9 eV. Counting unstable charges too, 27 of 424 states fell by over 0.1 eV. This record's values include no such further random structures.", "At a charge of +2, the stage with random starts replaced the search's earlier state, for a gain of under 0.5 eV. That earlier state didn't go on to any larger supercell or hybrid, where it could be the lower. ", "To scale any error here, 0.1 eV is 6.2% of this crystal's gap in HSE06. The tests and other runs of ours that the methods' notes cite mostly used earlier builds of the programs."], "on r²SCAN+rVV10": ["Aligned by the mean electrostatic potential, HSE06's valence-band top lies 0.19 eV below r²SCAN+rVV10's, and its conduction-band bottom 0.19 eV above r²SCAN+rVV10's, whose gap is 1.24 eV with the supercell's settings. Unless it is said below, a deep level stays put while those edges move, so its depth changes by that edge's shift.", "With r²SCAN+rVV10, VASP also relaxed the states that are stable or nearly so in a larger supercell, of 144 atoms whose images lie 15.3 Å apart, and corrected them likewise. That changed their energies by −0.35 eV at +4, −0.14 eV at +3, +0.17 eV at +2, −0.11 eV at +1, +0.08 eV at 0 and +0.02 eV at −2. In that cell they and the perfect crystal were last relaxed with four k-points in place of one, which by itself changed their energies by up to 0.09 eV. The results include those changes, while the structures and the relaxation that follows a capture are the first cell's. Any other charge takes the change of the nearest one that was repeated. Counting from the valence-band top, the first cell alone gave (+4/+2) at 0.09 eV; (+2/0) at 0.30 eV; (0/−2) unsettled at 0.94 eV. Not all of that is settled. A still larger cell might move (+1/0) by up to as much again, either way.", "The level (−1/−2) isn't settled: at a charge of −1, the search for a trapped hole found, as its lowest, one that has at most a quarter of its orbital on any one atom, and whose depth this method can't give. Such a carrier can still be a small polaron that one atom shares with its neighbours. By r²SCAN or r²SCAN+rVV10, with the self-interaction taken out, most that we examined had over two thirds of their orbital on seven atoms. Whatever that state's energy, the charges 0 and −2 cross 0.91 eV above the valence-band top and 0.71 eV below the conduction-band bottom.", "At a charge of −2, it has 6 Ge at 2.64 to 3.19 Å, where Se had 5 Ge at 2.54 to 3.30 Å. At a charge of 0, it has 5 Ge at 2.67 to 3.15 Å, where Se had 5 Ge at 2.54 to 3.30 Å. At a charge of +1, with one unpaired electron and 39% of the atoms' spin on one Sn and one Ge, it has 5 Ge at 2.71 to 3.18 Å and 1 S at 2.87 Å, where Se had 3 Ge at 2.55 Å, and lies 0.4 Å off the site, and one Ge atom has moved 0.7 Å away from the defect's site. At a charge of +4, it has 3 Ge at 2.73 to 2.82 Å, 1 Se at 2.82 Å and 1 S at 2.83 Å, where Se had 3 Ge at 2.55 Å (of which 1 Ge is now 4.81 Å away), and lies 1.7 Å off the site.", "At a charge of +2 it or the atoms near it can rearrange, but the best such structure that was found misses being stable by 0.10 eV where it comes nearest: it has 1 S at 2.62 Å and 3 Ge at 2.70 to 2.82 Å, where Se had 3 Ge at 2.55 Å, and lies 0.9 Å off the site, and one Ge atom has moved 1.2 Å off its site.", "These energies put the crystal 27 meV per atom above its competing phases of other formulas, which is within the functional's error, so it is taken as level with them, which narrows the chemical potentials' range or fixes them.", "The following capture's numbers are only for information, and aren't settled, since the energy of one of its two charges isn't. At a charge of +4 the defect can capture an electron from the conduction-band bottom, which frees 1.23 eV. The atoms then move, by 4.5 amu^½ Å in mass-weighted distance, and give 0.25 eV to phonons, so the emission peaks at 0.98 eV. Of that relaxation, 0.07 eV is the correction for the cell's size, mostly for the ions' polarisation beyond it. The motion and its forces are only those within the cell. By the forces that set off that motion, the phonons' mean energy is 17 meV, and so the Huang–Rhys factor is 14. That makes the band 0.16 eV wide at half its height in the cold, and 0.27 eV at 300 K. The two states' parabolas cross 0.96 eV up, which is the classical barrier to capture without light. Any error in HSE06's gap passes into these energies. This capture is at the level (+4/+3), 0.39 eV above the valence-band top and 1.23 eV below the conduction-band bottom. That isn't among the levels above, since the state at a charge of +3 misses being stable by 0.09 eV where it comes nearest. In that state, with one unpaired electron and 48% of the atoms' spin on two Ge and one Sn, it has 3 Ge at 2.72 to 2.79 Å, 1 Se at 2.84 Å and 1 S at 2.96 Å, where Se had 3 Ge at 2.55 Å (of which 1 Ge is now 4.73 Å away), and lies 1.6 Å off the site.", "The spin isn't settled, since in the first supercell, with three unpaired electrons the charge of +1 lies only about 0.07 eV higher than with one.", "These further numbers aren't settled. A state at a charge of −1 isn't counted, since a carrier might trap itself more deeply. If it is counted, then by r²SCAN+rVV10's own states, at +4, +3, +2, +1, 0, −1 and −2, the metastable (−1/−2) lies 0.72 eV below the conduction-band bottom. At a charge of −1 the search for a trapped hole found one that is bound by 0.78 eV, but only 22% of it lies on its leading atom. The distortion that traps the hole costs 0.32 eV, so that its light would peak at 0.52 eV.", "Whether a charge more positive than −1 is stable isn't known, since that turns on an energy that this method can't give.", "These numbers aren't settled, and are only for information. The charges that came out stable are +4, +1, 0 and −2. With the Fermi level at the valence-band top, the formation energy came out at 1.05 eV at a charge of +4, 1.44 eV at +3, 1.74 eV at +2, 1.94 eV at +1, 2.25 eV at 0 and 3.89 eV or less at −1. A bound isn't a run's energy, but that of the next charge with a weakly bound carrier added. Counted from the valence-band top, the runs put the level (+4/+1) at 0.29 eV, the level (+1/0) at 0.31 eV and the level (0/−2) at 0.91 eV. In mid-gap the formation energy came out at 2.25 eV.", "The chemical potentials rest on energies at 0 K in r²SCAN+rVV10, by our DFT code, of the elements, the host and any competing phases, each relaxed within its symmetry and searched for lower magnetic states in small cells. Those phases were picked from lists of known and predicted crystals by earlier calculations and learned potentials' estimates, so one may have been missed. Unmeasured cells that seem to be only the host with a little of the guest weren't counted."], "on HSE06": ["Our DFT code then relaxed the perfect cell and nine of the defect's structures in HSE06, on the same lattice but without dispersion forces. The perfect cell's atoms moved by up to 0.02 Å, which gained 0.02 eV, and the defect's structures were given the same moves beforehand. The valence-band top and the gap of 1.64 eV are HSE06's by our DFT code for the crystal's own cell, whose atoms were relaxed likewise, but on a k-mesh and with its symmetry kept. That widened the gap by 0.02 eV.", "At each structure's end our DFT code searched for a lower electronic state, with the net spin free. The atoms were held in that search, so it can miss a state that is lower only once they have moved. For the states that count it found none more than 0.03 eV lower.", "With r²SCAN+rVV10, VASP also relaxed the states that are stable or nearly so in a larger supercell, of 144 atoms whose images lie 15.3 Å apart, and corrected them likewise. That changed their energies by −0.35 eV at +4, −0.14 eV at +3, +0.17 eV at +2, −0.11 eV at +1, +0.08 eV at 0 and +0.02 eV at −2. In that cell they and the perfect crystal were last relaxed with four k-points in place of one, which by itself changed their energies by up to 0.09 eV. HSE06 wasn't run in that cell, and its energies at those charges are given the same changes. A still larger cell might move a level by up to as much again, either way. Any other charge takes the change of the nearest one that was repeated.", "As the Fermi level rises through the gap, the defect's charge seems to go from +4 to 0, then −2. (+4/0) isn't settled, and came out 0.36 eV above the valence-band top and 1.28 eV below the conduction-band bottom. It takes more than one electron at once (negative U), and there the charge +3 lies 0.13 eV higher, +2 lies 0.13 eV higher and +1 lies 0.03 eV higher. (0/−2) isn't settled: at a charge of −1, the search for a trapped hole found, as its lowest, one that has at most a quarter of its orbital on any one atom, and whose depth this method can't give. Such a carrier can still be a small polaron that one atom shares with its neighbours. By r²SCAN or r²SCAN+rVV10, with the self-interaction taken out, most that we examined had over two thirds of their orbital on seven atoms. Whatever that state's energy, the charges 0 and −2 cross 0.96 eV above the valence-band top and 0.68 eV below the conduction-band bottom. The charge of 0 may not be stable at all, since the state at a charge of −1 may lie lower.", "Counting from the valence-band top, the study from r²SCAN+rVV10's energies, in HSE06's gap of 1.62 eV on r²SCAN's structure, has (+4/+1) at 0.29 eV; (+1/0) at 0.31 eV; (0/−2) unsettled at 0.91 eV. Not all of that study's levels are settled.", "At a charge of −2, it has 6 Ge at 2.65 to 3.22 Å, where Se had 5 Ge at 2.54 to 3.31 Å. At a charge of 0, it has 5 Ge at 2.68 to 3.18 Å, where Se had 5 Ge at 2.54 to 3.31 Å. At a charge of +4, it has 3 Ge at 2.70 to 2.86 Å, 1 Se at 2.81 Å and 1 S at 2.81 Å, where Se had 3 Ge at 2.54 Å (of which 1 Ge is now 4.89 Å away), and lies 1.8 Å off the site.", "At a charge of +2 it can rearrange, but the best such structure that was found misses being stable by 0.13 eV where it comes nearest: it has 1 S at 2.61 Å and 3 Ge at 2.70 to 2.83 Å, where Se had 3 Ge at 2.54 Å, and lies 0.9 Å off the site, and one Ge atom has moved 1.3 Å off its site.", "The defect's own relaxation in HSE06 gained 0.02 eV at +4, 0.03 eV at +3, 0.02 eV at +2, 0.02 eV at +1, 0.01 eV at 0 and 0.01 eV at −2.", "The following capture's numbers are only for information, and aren't settled, since one of its two states isn't counted as stable. At a charge of +4 the defect can capture an electron from the conduction-band bottom, which frees 1.15 eV. The atoms then move, by 4.8 amu^½ Å in mass-weighted distance, and give 0.28 eV to phonons, so the emission peaks at 0.87 eV. Of that relaxation, 0.05 eV is the correction for the cell's size, mostly for the ions' polarisation beyond it. The motion and its forces are only those within the cell. By the forces that set off that motion, the phonons' mean energy is 18 meV, and so the Huang–Rhys factor is 15. That makes the band 0.17 eV wide at half its height in the cold, and 0.29 eV at 300 K. The two states' parabolas cross 0.67 eV up, which is the classical barrier to capture without light. Any error in HSE06's gap passes into these energies. This capture is at the level (+4/+3), 0.49 eV above the valence-band top and 1.15 eV below the conduction-band bottom. That isn't among the levels above, since the state at a charge of +3 misses being stable by 0.13 eV where it comes nearest. In that state, with one unpaired electron and 35% of the atoms' spin on one Ge and one Sn, it has 3 Ge at 2.76 to 2.84 Å, 1 Se at 2.83 Å and 1 S at 2.96 Å, where Se had 3 Ge at 2.54 Å (of which 1 Ge is now 4.79 Å away), and lies 1.7 Å off the site.", "These further numbers aren't settled. A state at a charge of −1 isn't counted, since a carrier is held only weakly or loosely, and a distortion that wasn't calculated might trap it. If it is counted, then by HSE06's own states, at +4, +3, +2, +1, 0, −1 and −2, the metastable (−1/−2) lies 0.71 eV below the conduction-band bottom, and the uncounted state at a charge of −1 misses being stable by 0.03 eV."], "on DD-RSH-CAM": ["Our DFT code then relaxed the perfect cell and nine of the defect's structures in DD-RSH-CAM, on the same lattice but without dispersion forces. The perfect cell's atoms moved by up to 0.01 Å, which gained 0.01 eV, and the defect's structures were given the same moves beforehand. The valence-band top and the gap of 1.57 eV are DD-RSH-CAM's by our DFT code for the crystal's own cell, whose atoms were relaxed likewise, but on a k-mesh and with its symmetry kept. That widened the gap by 0.01 eV. DD-RSH-CAM's share of exact exchange falls from 100% at short range to 9% at long range, which is the inverse of the crystal's electronic permittivity, and is half way between at 0.4 Å.", "At each structure's end our DFT code searched for a lower electronic state, with the net spin free. The atoms were held in that search, so it can miss a state that is lower only once they have moved. For the states that count it found none more than 0.03 eV lower.", "With r²SCAN+rVV10, VASP also relaxed the states that are stable or nearly so in a larger supercell, of 144 atoms whose images lie 15.3 Å apart, and corrected them likewise. That changed their energies by −0.35 eV at +4, −0.14 eV at +3, +0.17 eV at +2, −0.11 eV at +1, +0.08 eV at 0 and +0.02 eV at −2. In that cell they and the perfect crystal were last relaxed with four k-points in place of one, which by itself changed their energies by up to 0.09 eV. DD-RSH-CAM wasn't run in that cell, and its energies at those charges are given the same changes. A still larger cell might move a level by up to as much again, either way. Any other charge takes the change of the nearest one that was repeated.", "As the Fermi level rises through the gap, the defect's charge seems to go from +4 to 0, then −2. (+4/0) isn't settled, and came out 0.37 eV above the valence-band top and 1.20 eV below the conduction-band bottom. It takes more than one electron at once (negative U), and there the charge +3 lies 0.12 eV higher, +2 lies 0.10 eV higher and +1 lies 0.00 eV higher. (0/−2) isn't settled: at a charge of −1, the search for a trapped hole found, as its lowest, one that has at most a quarter of its orbital on any one atom, and whose depth this method can't give. Such a carrier can still be a small polaron that one atom shares with its neighbours. By r²SCAN or r²SCAN+rVV10, with the self-interaction taken out, most that we examined had over two thirds of their orbital on seven atoms. Whatever that state's energy, the charges 0 and −2 cross 0.97 eV above the valence-band top and 0.60 eV below the conduction-band bottom. The charge of 0 may not be stable at all, since the state at a charge of −1 may lie lower.", "Counting from the valence-band top, the study from r²SCAN+rVV10's energies, in HSE06's gap of 1.6 eV, has (+4/+1) at 0.29 eV; (+1/0) at 0.31 eV; (0/−2) unsettled at 0.91 eV. That puts (+4/+1) 1.32 eV and (+1/0) 1.30 eV below HSE06's conduction-band bottom. Not all of that study's levels are settled.", "At a charge of −2, it has 6 Ge at 2.66 to 3.21 Å, where Se had 5 Ge at 2.54 to 3.30 Å. At a charge of 0, it has 5 Ge at 2.69 to 3.16 Å, where Se had 5 Ge at 2.54 to 3.30 Å. At a charge of +4, it has 3 Ge at 2.74 to 2.86 Å, 1 Se at 2.82 Å and 1 S at 2.82 Å, where Se had 3 Ge at 2.55 Å (of which 1 Ge is now 4.86 Å away), and lies 1.8 Å off the site.", "At a charge of +2 it can rearrange, but the best such structure that was found misses being stable by 0.10 eV where it comes nearest: it has 1 S at 2.62 Å and 3 Ge at 2.72 to 2.84 Å, where Se had 3 Ge at 2.55 Å, and lies 1.0 Å off the site, and one Ge atom has moved 1.3 Å off its site.", "The defect's own relaxation in DD-RSH-CAM gained 0.01 eV at +4, 0.03 eV at +3, 0.01 eV at +2, 0.02 eV at +1, 0.01 eV at 0 and 0.01 eV at −2.", "The following capture's numbers are only for information, and aren't settled, since one of its two states isn't counted as stable. At a charge of +4 the defect can capture an electron from the conduction-band bottom, which frees 1.08 eV. The atoms then move, by 4.7 amu^½ Å in mass-weighted distance, and give 0.25 eV to phonons, so the emission peaks at 0.83 eV. Of that relaxation, 0.05 eV is the correction for the cell's size, mostly for the ions' polarisation beyond it. The motion and its forces are only those within the cell. By the forces that set off that motion, the phonons' mean energy is 18 meV, and so the Huang–Rhys factor is 14. That makes the band 0.16 eV wide at half its height in the cold, and 0.27 eV at 300 K. The two states' parabolas cross 0.69 eV up, which is the classical barrier to capture without light. Any error in DD-RSH-CAM's gap passes into these energies. This capture is at the level (+4/+3), 0.49 eV above the valence-band top and 1.08 eV below the conduction-band bottom. That isn't among the levels above, since the state at a charge of +3 misses being stable by 0.12 eV where it comes nearest. In that state, with one unpaired electron and 41% of the atoms' spin on two Ge and one Sn, it has 3 Ge at 2.77 to 2.84 Å, 1 Se at 2.84 Å and 1 S at 2.96 Å, where Se had 3 Ge at 2.55 Å (of which 1 Ge is now 4.77 Å away), and lies 1.6 Å off the site.", "These further numbers aren't settled. A state at a charge of −1 isn't counted, since a carrier is held only weakly or loosely, and a distortion that wasn't calculated might trap it. If it is counted, then by DD-RSH-CAM's own states, at +4, +3, +2, +1, 0, −1 and −2, the metastable (−1/−2) lies 0.63 eV below the conduction-band bottom, and the uncounted state at a charge of −1 misses being stable by 0.02 eV."]}, "run_times": ["HSE06 single point, with a search for lower states, in our DFT code, 2 runs (64 atoms): 176 to 446 s each on 8 vCPUs (AMD EPYC, Intel Xeon).", "HSE06 relaxation, with a search for lower states, in our DFT code, 10 runs (64 atoms): 109 to 2,107 s each on 8 vCPUs (AMD EPYC, Intel Xeon).", "HSE06 band edges of the host in our DFT code, 2 runs (16 atoms): 18 to 26 s each on 16 vCPUs (AMD EPYC).", "HSE06 relaxation of the host's own cell in our DFT code (16 atoms): 64 s on 8 vCPUs (Intel Xeon).", "DD-RSH-CAM single point, with a search for lower states, in our DFT code, 2 runs (64 atoms): 337 to 419 s each on 8 vCPUs (AMD EPYC, Intel Xeon).", "DD-RSH-CAM relaxation, with a search for lower states, in our DFT code, 10 runs (64 atoms): 144 to 6,150 s each on 8 vCPUs (AMD EPYC, Intel Xeon).", "DD-RSH-CAM band edges of the host in our DFT code, 2 runs (16 atoms): 22 to 32 s each on 16 vCPUs (AMD EPYC).", "DD-RSH-CAM relaxation of the host's own cell in our DFT code (16 atoms): 215 s on 8 vCPUs (Intel Xeon).", "HSE06 single point of a reference in our DFT code, 2 runs (2 to 3 atoms): 12 to 17 s each on 8 vCPUs (AMD EPYC).", "r²SCAN+rVV10 single point, with a search for lower states, in our DFT code, 5 runs (64 atoms): 48 to 163 s each on 8 vCPUs (AMD EPYC, Intel Xeon).", "r²SCAN+rVV10 single point of a reference in our DFT code, 2 runs (2 to 3 atoms): 3 to 5 s each on 8 vCPUs (AMD EPYC, Intel Xeon).", "G₀W₀ of the host in our DFT code (16 atoms): 107 s on 16 vCPUs (Intel Xeon).", "G₀W₀ of a doped supercell in our DFT code, 3 runs (64 atoms): 58 to 75 s each on 16 vCPUs (AMD EPYC, Intel Xeon)."]}